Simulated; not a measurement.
{"formula": "ZrS3", "space_group": "P2_1/m", "property": "point defect", "of": {"defect": "S vacancy", "site": ["S", "2e", 0.0274, 0.25, 0.8285]}, "method": {"name": "HSE06 supercell at one k-point, with the atoms held where r²SCAN+rVV10 left them after a search in PBEsol, and corrected for its size", "program": "VASP 6.6.1, with our DFT code for the band gap and the permittivities, and pydefect 0.10.1 for the correction", "known_error": "Seven anion vacancies' levels were 0.5 eV from measured ones on average."}, "notes": ["Charges from +2 to −2 were calculated, in a supercell of 48 atoms whose images lie 9.8 Å apart. There, at one mean-value k-point, away from Γ, VASP relaxed nine defect structures with PBEsol, and then, with r²SCAN+rVV10, the best at each charge that the defect held. A relaxation stops, often at its first step in the second functional, once it is predicted to gain under 4 meV more in the first or 8 meV in the second, and that gain is counted. One that runs out of steps may have up to 50 meV left. The size correction (after Kumagai and Oba) uses a static permittivity of 6.0 to 15.4 by axis. Of three sites it is on the one that is lowest at a charge of 0, by 0.00 and 2.86 eV in PBEsol. Its other charges were started only there, and on another site its levels may differ.", "VASP then ran HSE06 on one of the defect's structures and on the perfect cell, with the atoms held. Those are the states that were stable in r²SCAN or might become so, and the hybrid hasn't tested any other charge. The valence-band top is the perfect cell's highest level, moved by r²SCAN's step from its k-point to the true top, and the gap of 2.0 eV is HSE06's by our DFT code.", "Only the nearest neighbours are listed, so longer bonds may be left out.", "The remaining notes are on the crystal's structure and ground state.", "The gap in r²SCAN+rVV10 is typically 20 to 30% too narrow, by our tests."], "values": {"host_band_gap_eV": 1.98, "stable_charges": [0], "transition_levels": []}, "structure": {"cell": {"a": 5.147, "b": 3.637, "c": 9.014, "beta": 97.38}, "sites": [["Zr", "2e", 0.2153, 0.25, 0.3453], ["S", "2e", 0.0274, 0.25, 0.8285], ["S", "2e", 0.626, 0.25, 0.8317], ["S", "2e", 0.7375, 0.25, 0.4456]], "relaxed_in": "r²SCAN+rVV10", "starting_structure": "a calculated one from the Materials Project"}, "ground_state": {"method": "r²SCAN+rVV10", "program": "our DFT code", "energy_above_hull_meV_per_atom": 0, "magnetic_order": "none"}, "notes_on_the_results": {"notes": ["The defect is neutral at every Fermi level, with no level found in the gap. No positive state was found to be stable in the gap. No negative state was found to be stable in the gap.", "Counting from the valence-band top, the study from r²SCAN+rVV10's energies, in the same gap, has no level in the gap.", "At a charge of 0, one S atom nearby moves 1.1 Å, to lie between two empty sites, and then has 2 Zr at 2.44 Å."]}, "run_times": {"this_property": ["Our DFT code, r²SCAN single point, 2 runs (8 atoms): 8 s (60 k-points) and 21 s (210 k-points) on 4 vCPUs (Intel Xeon).", "Our DFT code, r²SCAN single point with band energies, 4 runs (8 atoms): from 9 s (60 k-points, bands at 125 k-points) to 20 s (120 k-points, bands at 4 k-points) on 4 vCPUs (Intel Xeon), summing to 58 s.", "Our DFT code, HSE06 single point with band energies (8 atoms, 96 k-points, bands at 3 k-points): 46 s on 16 vCPUs (AMD EPYC).", "Our DFT code, r²SCAN DFPT Γ-point phonons, permittivity and Born charges with their ground state (8 atoms, 96 k-points, 96-point k-mesh for the density and further k-points of its own for the field's response): 16 s on 16 vCPUs (AMD EPYC).", "pydefect, finite-size charge corrections, 6 runs: 2 s each on 4 vCPUs (AMD EPYC), summing to 12 s.", "Its runs, timed or not, include those on the perfect crystal, and the semilocal search for the defect's structures."]}}